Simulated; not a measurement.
{"formula": "Li2CrSnF6", "space_group": "P1", "property": "band gap", "method": {"name": "HSE06, without phonons or spin–orbit coupling, but for the values that name the coupling", "program": "dft", "known_error": "In our tests on 44 magnetic insulators of 3d metals, HSE06 missed the measured gap, mostly an edge of absorption, by 0.7 eV on average, and was usually too wide."}, "notes": ["Whether the gap is direct is judged in the zone of the magnetic cell, which is twice as large as the crystal's primitive cell and folds its bands.", "Excitations within a partly filled d shell can absorb light far below this gap.", "That is with the moments along c, and is only an estimate, since a magnet's band edges may be other states in the two methods.", "The remaining notes are on the crystal's structure and ground state.", "r²SCAN+U can choose the wrong magnetic order, or give one to a crystal that really has none."], "caution": "The crystal's structure or ground state is in some doubt; see the notes after the results.", "values": {"band_gap_eV": 4.01, "gap_type": "indirect, but nearly direct", "least_direct_gap_eV": 4.02, "band_gap_with_spin_orbit_eV": 4.0, "sizes_of_the_largest_moments_within_atomic_spheres_μB": {"Cr": 3.08}}, "structure": {"cell": {"a": 5.295, "b": 5.508, "c": 5.358, "alpha": 113.29, "beta": 90.14, "gamma": 112.15}, "sites": [["Li", "1a", 0, 0, 0], ["Li", "1a", 0.5379, 0.0152, 0.5027], ["Cr", "1a", 0.8305, 0.5947, 0.3717], ["Sn", "1a", 0.2965, 0.5758, 0.8244], ["F", "1a", 0.0192, 0.3761, 0.1204], ["F", "1a", 0.2306, -0.1118, 0.6948], ["F", "1a", 0.2927, 0.9248, 0.1793], ["F", "1a", 0.702, 0.8449, 0.6695], ["F", "1a", 0.7326, 0.779, 0.1562], ["F", "1a", 0.819, 0.3851, 0.6032]], "relaxed_in": "r²SCAN+U (U = 1 eV on Cr)", "starting_structure": "a calculated one from the Alexandria database"}, "ground_state": {"method": "r²SCAN+U", "program": "dft", "energy_above_hull_meV_per_atom": 119, "band_gap_eV": 2.83, "band_gap_with_spin_orbit_eV": 2.82, "magnetic_order": "antiferromagnetic"}, "notes_on_the_results": {"notes": ["The gap with spin–orbit coupling is HSE06's, less the 0.01 eV that the coupling takes from the gap in r²SCAN+U on this structure.", "The remaining notes are on the crystal's structure and ground state.", "The crystal's relaxation moved far from the starting structure."]}, "run_times": {"this_property": ["HSE06 single point with band energies (20 atoms, 32 k-points, bands at 5 k-points, spin-polarised): 85 s on 16 vCPUs (Intel Xeon)."]}}